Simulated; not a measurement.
{"formula": "AgNb3O8", "space_group": "Ibam", "property": "point defect", "of": {"defect": "Nb on Ag's site"}, "method": {"name": "r²SCAN supercell at one k-point, searched from several starting structures in PBEsol, relaxed in VASP, given its energies by single points in our DFT code, corrected for its size, and set against HSE06's band edges", "program": "VASP 6.6.1 for the supercells' structures, with our DFT code for their energies, our DFT code for the band edges and the permittivity, and pydefect 0.10.1 for the correction", "known_error": "This sort of defect wasn't checked systematically, but donors' levels deeper than 0.1 eV were 0.4 eV from measured ones on average, and anion vacancies' 0.6 eV; formation energies were 0.5 eV off for Schottky and Frenkel pairs, nearly all in halides, and a like calculation of neutral oxygen vacancies was 0.8 eV off. All those tests but the oxygen vacancies' had VASP's energies for the supercells, and not our DFT code's. The cells weren't relaxed again in our DFT code, which would usually change the energies only slightly. A capture's relaxation and emission peak are more sensitive to that."}, "notes": ["Charges from +4 to +2 were calculated, in a supercell of 96 atoms whose images lie 10.2 Å apart. There, at one k-point, VASP relaxed eight defect structures with PBEsol, and then, with r²SCAN, the best at each charge that the defect held. A relaxation stops, often at its first step in the second functional, once it is predicted to gain under 4 meV more in the first or 8 meV in the second, and that gain is counted. One that runs out of steps may have up to 50 meV left. The size correction (after Kumagai and Oba) uses a static permittivity of 24 to 75 by axis.", "Where Nb has a partly filled d or f shell, its levels are less sure, since r²SCAN misplaces such a shell.", "Places off the site weren't searched at a charge of +4, and so small an ion may lie lower at one. Only the nearest neighbours are listed, so longer bonds may be left out. In such a compound of Nb, HSE06's gap may be too wide as well as too narrow, and the levels' depths err with it. The edges' error also passes into the formation energies of charged states, and of those with a shallow or localised carrier.", "The remaining notes are on the crystal's structure and ground state.", "The measured crystal that matches it was made under high pressure, and may be only metastable at normal pressure.", "A real form can lie above another if it is made at high pressure or temperature. DFT can also misrank two forms, as r²SCAN puts rutile above anatase, and hcp Co above bcc.", "r²SCAN puts Cu's and Ag's filled d levels too high, so such a compound's gap is typically 0.8 to 1.5 eV too narrow, and can close."], "caution": "Some of these results are doubtful; see the notes after them.", "values": {"host_band_gap_eV": 3.04, "stable_charges": [4, 3, 2], "further_charges_may_be_stable": true, "transition_levels": [{"charges": "+4/+3", "above_valence_band_eV": 2.36, "below_conduction_band_eV": 0.68, "kind": "electron localised at the defect"}, {"charges": "+3/+2", "above_valence_band_eV": null, "below_conduction_band_eV": null}], "formation_energy_with_fermi_level_at_valence_band_top_eV": {"+4": -3.61, "+3": -1.25, "+2": null}, "formation_energy_with_fermi_level_in_mid_gap_eV": 2.46, "growth_for_these_energies": {"chemical_potentials_from_elements_at_0_K_eV": {"Nb": -8.29, "Ag": 0.0}, "in_equilibrium_with": ["the phases into which the crystal would decompose, in its place", "elemental Ag", "solid Nb₂O₅ from the Materials Project"]}, "unpaired_electrons": {"+4": 0, "+3": 1}, "capture_of_a_carrier": {"charge_before": 3, "captures": "hole", "zero_phonon_line_eV": 2.36, "relaxation_energy_eV": 0.81, "mean_phonon_energy_meV": 67, "huang_rhys_factor": 12.0, "classical_barrier_to_nonradiative_capture_eV": 0.74, "emission_peak_if_radiative_eV": 1.55, "emission_width_at_300_K_eV": 0.59}}, "structure": {"cell": {"a": 7.399, "b": 10.355, "c": 7.049}, "sites": [["Ag", "4a", 0, 0, 0.25], ["Nb", "4b", 0.5, 0, 0.25], ["Nb", "8j", 0.245, 0.2338, 0], ["O", "8j", 0.0125, 0.1682, 0], ["O", "8j", 0.1094, 0.5746, 0], ["O", "16k", 0.1925, 0.3581, 0.1994]], "relaxed_in": "r²SCAN", "starting_structure": "a measured one from the Crystallography Open Database"}, "ground_state": {"method": "r²SCAN", "program": "our DFT code", "energy_above_hull_meV_per_atom": 9, "magnetic_order": "none"}, "notes_on_the_results": {"notes": ["Aligned by the mean electrostatic potential, HSE06's valence-band top lies 0.84 eV below r²SCAN's, and its conduction-band bottom 0.37 eV above r²SCAN's, whose gap is 1.83 eV with the supercell's settings. Unless it is said below, a deep level stays put while those edges move, so its depth changes by that edge's shift.", "The formation energies and levels are from single points in our DFT code with r²SCAN, at the same k-point, on the structures that VASP relaxed: the perfect cell's and the defect's at a charge of +4, and also as the trapped electron distorts it. The elements' energies are our DFT code's too, as the chemical potentials are. The structures, the spins, the orbitals that decide which states count, the band masses and the relaxation that follows a capture are VASP's. So are r²SCAN's own gap and band edges above, and the energy by which the perfect crystal traps a carrier, which therefore compares only roughly with the energies here.", "At the level (+4/+3) the electron is localised on a single Nb (one with 6 O neighbours). Its energy is taken from the orbital that it fills, in the distorted cell with that orbital empty, since r²SCAN would spread it out, and moves with the conduction-band bottom from r²SCAN to HSE06. The level (+3/+2) isn't given: a further electron may well be held like the one before it, but this method can't show how deeply. It isn't known whether the defect can turn negative.", "At a charge of +4, it has 6 O at 2.01 to 2.13 Å, where Ag had 8 O at 2.48 to 2.73 Å, and lies 0.5 Å off the site. At a charge of +3 the defect has the localised electron. 75% of its orbital is on one Nb. The Nb's 6 bonds to O, of 2.01 to 2.13 Å, change by between −0.02 and +0.13 Å.", "By these energies the crystal can't form from O₂ at 1000 K and 1 bar (−1.10 eV for O), so, of the growths that its competing phases allow, the one that needs the least of that gas is taken, whether or not it is the best. These energies put the crystal 8 meV per atom above its competing phases, which is within the functional's error, so the chemical potentials are those at which those phases coexist.", "At a charge of +3 the defect can capture a hole from the valence-band top, which frees 2.36 eV. The atoms then move, by 2.4 amu^½ Å in mass-weighted distance, and give 0.81 eV to phonons, so the emission peaks at 1.55 eV. Of that relaxation, 0.28 eV is the correction for the cell's size, mostly for the ions' polarisation beyond it. The motion and its forces are only those within the cell. By the forces that set off that motion, the phonons' mean energy is 67 meV, and so the Huang–Rhys factor is 12. That makes the band 0.55 eV wide at half its height in the cold, and 0.59 eV at 300 K. The two states' parabolas cross 0.74 eV up, which is the classical barrier to capture without light. Any error in HSE06's gap passes into these energies. Stiff modes rule the phonons' mean energy, so the Huang–Rhys factor is a lower bound. The hole is taken from its band's edge, though by this method it first traps itself in this crystal, by 0.47 eV, which would lower the zero-phonon line by as much. In our tests in GaN, this method's emission peaks were 0.15 to 0.9 eV too low.", "Whether a charge more negative than +2 is stable isn't known, since that turns on an energy that this method can't give.", "These numbers aren't settled, and are only for information. With the Fermi level at the valence-band top, the formation energy came out at 1.70 eV or less at a charge of +2, 4.71 eV or less at +1 and 7.73 eV or less at 0. A bound isn't a run's energy, but that of the next charge with a weakly bound carrier added.", "With the Fermi level less than 0.90 eV above the valence-band top its energy is below zero, so it would form until it had pushed the Fermi level back.", "The remaining notes are on the crystal's structure and ground state.", "The crystal lies 9 meV per atom above another structure of this formula, one built by analogy with a form of AgTa₃O₈, in space group P2_1/c."]}, "run_times": {"this_property": ["Our DFT code, r²SCAN single point, 4 runs: from 9 s (24 atoms, 45 k-points) to 92 s (96 atoms, 1 k-point, charged cell) on 4 vCPUs (Intel Xeon), summing to 4.3 min.", "Our DFT code, HSE06 single point with band energies (24 atoms, 45 k-points, bands at 2 k-points): 2.2 min on 16 vCPUs (Intel Xeon).", "Our DFT code, r²SCAN single point with band energies, 2 runs (24 atoms, 4×4×4 k-mesh): 19 s (bands at 4 k-points) and 42 s (bands at 14 k-points) on 4 vCPUs (Intel Xeon).", "Our DFT code, r²SCAN DFPT Γ-point phonons, permittivity and Born charges with their ground state (24 atoms, 72 k-points, 192-point k-mesh for the field's response in a reduced basis): 39 min on 16 vCPUs (Intel Xeon).", "pydefect, finite-size charge corrections, 18 runs: 2 to 14 s each on 4 vCPUs (AMD EPYC), summing to 81 s.", "Its runs, timed or not, include those on the perfect crystal, and any on an element, but not those behind its hull of competing phases."]}}